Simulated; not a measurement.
{"formula": "K4Cu3CdF12", "space_group": "Im-3m", "property": "Bader charges", "method": {"name": "r²SCAN+U (U = 3 eV on Cu), with Bader's analysis of the density", "program": "our DFT code", "known_error": "In our tests on over 100 crystals, our DFT code's and VASP's mean charges of an element differed by 0.01 e in the median, and by about 0.3 e at most, in perchlorates, where our DFT code's match a calculation with all the electrons."}, "notes": ["A Bader charge is not an oxidation state: in a salt it's usually smaller, and in an alloy it also counts how the atoms share the space.", "Our own script averages the atoms' charges, and gives any maximum of the density on a bond between two like atoms of a non-metal or metalloid to those atoms.", "The remaining notes are on the crystal's structure and ground state.", "In our tests on five chlorides and bromides, the gap in r²SCAN with a U was up to 1.5 eV too narrow. We have tested no fluoride, whose gap may be several eV too narrow.", "r²SCAN+U can choose the wrong magnetic order, or give one to a crystal that really has none."], "caution": "The crystal's structure or ground state is in some doubt; see the notes after the results.", "values": {"mean_charges_e": {"K": 0.9, "Cu": 1.46, "Cd": 1.51, "F": -0.79}, "mean_basin_volumes_Å3": {"K": 18.3, "Cu": 8.5, "Cd": 13.3, "F": 13.9}}, "structure": {"cell": {"a": 8.225}, "sites": [["K", "8c", 0.25, 0.25, 0.25], ["Cu", "6b", 0, 0.5, 0.5], ["Cd", "2a", 0, 0, 0], ["F", "12d", 0.25, 0, 0.5], ["F", "12e", 0.2663, 0, 0]], "relaxed_in": "r²SCAN+U (U = 3 eV on Cu)", "starting_structure": "a calculated one from the Alexandria database"}, "ground_state": {"method": "r²SCAN+U", "program": "our DFT code", "energy_above_hull_meV_per_atom": 30, "magnetic_order": "antiferromagnetic", "kind_of_order_is_decided_in_this_method": false}, "notes_on_the_results": {"notes": ["The remaining notes are on the crystal's structure and ground state.", "The magnetic order is undecided, since the lowest states are too close to rank with confidence."]}, "run_times": {"this_property": ["Our DFT code, r²SCAN+U single point with Bader charges (40 atoms, 108 k-points, spin-polarised): 26 s on 16 vCPUs (AMD EPYC)."]}}